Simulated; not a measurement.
{"formula": "Ra2Fe2OSe2F2", "space_group": "I4/mmm", "property": "relaxed structure and formation energy", "method": {"name": "r²SCAN", "program": "dft", "known_error": "On oxides and halides in our tests, it missed measured formation enthalpies by 0.07 eV per atom and volumes by 1% on average."}, "notes": ["DFT took every step of the relaxation. No distortion of lower symmetry was looked for, except any that an order of spins or orbitals brings, so the crystal may be unstable against one.", "The values with spin–orbit coupling rest on a further run, with no atom moved and the spins started along c. All the others leave it out.", "The hull is built from a list of measured and predicted phases of these elements, in the same method. Most of those were relaxed by a learned potential and then loosely by DFT, which in a few left the potential's cell as it was.", "In our tests the cohesive energies of 22 transition metals missed by 0.4 eV per atom on average, and a compound carries its elements' errors in proportion.", "Our list of phases has no other structure of this formula, so none was compared.", "Nearly all the compounds of Ra from which the hull is built are copies of like elements' compounds, so a missing competing phase is likelier than usual.", "Radium has no stable isotope, so this crystal is radioactive.", "Its gap is called direct or indirect in the zone of the magnetic cell, which is 4 times as large as the crystal's primitive cell and folds its bands.", "r²SCAN can choose the wrong magnetic order, or give one to a crystal that really has none.", "r²SCAN puts the magnetic metals Cr, Fe and Co too low in energy beside many of their compounds, so this crystal's energy above the hull may be too high."], "caution": "Some of these results are doubtful; see the notes after them.", "structure": {"cell": {"a": 4.219, "c": 20.396}, "sites": [["Ra", "4e", 0, 0, 0.1675], ["Fe", "4c", 0, 0.5, 0], ["O", "2a", 0, 0, 0], ["Se", "4e", 0, 0, 0.4153], ["F", "4d", 0, 0.5, 0.25]], "relaxed_in": "r²SCAN", "before_relaxation": {"source": "a guess, made by putting other elements into another crystal's structure, with its cell estimated from like compounds, by learned potentials and a fit to DFT's volumes", "space_group": "I4/mmm", "cell": {"a": 4.181, "c": 21}, "sites": [["Ra", "4e", 0, 0, 0.1694], ["Fe", "4c", 0, 0.5, 0], ["O", "2a", 0, 0, 0], ["Se", "4e", 0, 0, 0.4116], ["F", "4d", 0, 0.5, 0.25]]}}, "values": {"formation_energy_eV_per_atom": -2.231, "energy_above_hull_meV_per_atom": 56, "cohesive_energy_eV_per_atom": 4.67, "band_gap_eV": 0.82, "gap_is_direct": true, "least_direct_gap_eV": 0.82, "density_g_per_cm3": 7.1, "volume_Å3_per_atom": 20.17, "magnetic_order": "antiferromagnetic", "kind_of_order_is_decided_in_this_method": true, "net_moment_μB_per_formula_unit": 0.0, "formation_energy_with_spin_orbit_eV_per_atom": -2.23, "band_gap_with_spin_orbit_eV": 0.82, "dimensions_of_bonding": 3, "is_polar": false, "nearest_neighbours_Å": {"Fe–O": 2.11, "Ra–F": 2.7, "Fe–Se": 2.73}, "neighbours": {"Ra": "4 F at 2.70 Å, 1 O at 3.42 Å and 4 Se at 3.43 Å", "Fe": "2 O at 2.11 Å (180° apart) and 4 Se at 2.73 Å [FeO₂Se₄ octahedron, angles 79 to 101°]", "O": "4 Fe at 2.11 Å and 2 Ra at 3.42 Å", "Se": "4 Fe at 2.73 Å and 4 Ra at 3.43 Å", "F": "4 Ra at 2.70 Å"}, "shortest_distances_of_other_pairs_Å": {"Fe–Fe": 2.98}, "lowest_mixture_of_other_formulas": [{"formula": "RaF2", "space_group": "Fm-3m", "share_of_atoms": 0.333, "formation_energy_eV_per_atom": -4.072}, {"formula": "RaFe2Se3", "space_group": "Amm2", "share_of_atoms": 0.333, "formation_energy_eV_per_atom": -1.083, "structure_is_by_analogy": true}, {"formula": "Fe3O4", "space_group": "Fd-3m", "share_of_atoms": 0.194, "formation_energy_eV_per_atom": -1.639, "structure_is_from": "the Materials Project"}, {"formula": "RaSe", "space_group": "Fm-3m", "share_of_atoms": 0.111, "formation_energy_eV_per_atom": -2.247, "structure_is_by_analogy": true}, {"formula": "Fe", "share_of_atoms": 0.028}], "energy_above_that_mixture_meV_per_atom": 56}, "notes_on_the_results": {"notes": ["Through its 1 O, 4 Se and 4 F, Ra shares faces with 4 Ra and 4 Fe, edges with 4 Ra, and corners with 5 Ra and 8 Fe. Through its 2 O and 4 Se, Fe shares faces with 4 Ra and 4 Fe, edges with 2 Fe, and corners with 8 Ra and 2 Fe (Fe–O–Fe 180°).", "The formation energy is relative to bcc Ra, ferromagnetic bcc Fe, O₂ molecules, trigonal Se and F₂ molecules.", "The relaxed crystal is itself among the listed phases, one built by analogy with a form of Ba₂Fe₂OSe₂F₂.", "Without a U, the gap in r²SCAN of a compound with moments on an open d shell can be several times too narrow."]}, "run_times": {"relaxation_and_ground_state": ["r²SCAN single point, 7 runs: from 25 s (9 atoms, 243 k-points, light settings) to 2.5 min (18 atoms, 100 k-points, spin-polarised, light settings) on 4 vCPUs (Intel Xeon), summing to 8.0 min.", "r²SCAN single point, 7 runs (spin-polarised): from 18 s (9 atoms, 576 k-points) to 82 s (36 atoms, 50 k-points) on 16 vCPUs, summing to 5.0 min.", "r²SCAN relaxation (9 atoms, 243 k-points, spin-polarised, 7 steps): 74 s on 16 vCPUs (Intel Xeon).", "r²SCAN single point with band energies, 3 runs (36 atoms, spin-polarised): from 1.7 min (18 k-points, bands at 11 k-points) to 13 min (50 k-points, bands at 88 k-points) on 16 vCPUs (Intel Xeon), summing to 17 min.", "r²SCAN+SOC single point with band energies (36 atoms, 18 k-points, bands at 11 k-points): 27 min on 16 vCPUs (Intel Xeon).", "Together these used 14 vCPU-hours."]}}